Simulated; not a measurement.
{"formula": "ScPdAuGa", "space_group": "F-43m", "property": "plasma frequency and Fermi velocity", "method": {"name": "r²SCAN", "program": "The DFT code and BoltzTraP2 26.3.1", "known_error": "In our tests on 28 metals, its plasma frequencies missed the measured ones by 13% in the median and were mostly too high, most of all in the magnets Fe and FeSn, at 1.7 and 2.6 times the measured."}, "notes": ["BoltzTraP2 interpolated the bands from 120 irreducible k-points. The sums over the Fermi surface are at 300 K, without spin–orbit coupling. The plasma frequency is Drude's, unscreened. All electrons are taken to have one mean free path λ, which isn't calculated. Correlations that make electrons heavier are left out."], "structure": {"cell": {"a": 6.449}, "sites": [["Sc", "4a", 0, 0, 0], ["Pd", "4c", 0.25, 0.25, 0.25], ["Au", "4d", 0.75, 0.75, 0.75], ["Ga", "4b", 0.5, 0.5, 0.5]], "relaxed_in": "r²SCAN", "starting_structure": "a calculated one from the Open Quantum Materials Database"}, "values": {"plasma_frequency_eV": 5.82, "rms_fermi_velocity_1e5_m_per_s": 6.82, "resistivity_times_mean_free_path_1e-16_ohm_m2": 10.3}, "ground_state": {"method": "r²SCAN", "program": "dft", "energy_above_hull_meV_per_atom": 90, "magnetic_order": "none"}, "notes_on_the_results": {"notes": ["On their own k-mesh, these sums have 0.47 states per eV and atom at the Fermi level."]}, "run_times": {"this_property": ["r²SCAN single point with band energies, 3 runs (4 atoms, 9×9×9 k-mesh): from 6 s (bands at 120 k-points) to 32 s (bands at 320 k-points) on 4 vCPUs, summing to 47 s.", "BoltzTraP2, band interpolation and Boltzmann transport, 2 runs (4 atoms, 4 bands): 10 s (47 irreducible k-points) and 10 s (120 irreducible k-points) on 4 vCPUs (AMD EPYC).", "Together these used 4.5 vCPU-minutes."]}}